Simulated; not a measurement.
{"formula": "Ca4CdTe5", "space_group": "R-3m", "property": "Bader charges", "method": {"name": "r²SCAN+rVV10, with Bader's analysis of the density", "program": "our DFT code", "known_error": "In our tests on over 100 crystals, our DFT code's and VASP's mean charges of an element differed by 0.01 e in the median, and by about 0.3 e at most, in perchlorates, where our DFT code's match a calculation with all the electrons."}, "notes": ["Sites are numbered by element in the order of the structure's list, and are given only where an element's atoms differ by 0.05 e or more.", "A Bader charge is not an oxidation state: in a salt it's usually smaller, and in an alloy it also counts how the atoms share the space.", "Our own script averages the atoms' charges, and gives any maximum of the density on a bond between two like atoms of a non-metal or metalloid to those atoms.", "The values leave out spin–orbit coupling.", "The remaining notes are on the crystal's structure and ground state.", "The gap in r²SCAN+rVV10 is typically 20 to 30% too narrow, by our tests.", "With spin–orbit coupling a gap in r²SCAN+rVV10 is usually too narrow, so it needn't be nearer the real one than the gap without."], "structure": {"cell": {"a": 4.451, "c": 54.431}, "sites": [["Ca", "6c", 0, 0, 0.2006], ["Ca", "6c", 0, 0, 0.3984], ["Cd", "3a", 0, 0, 0], ["Te", "3b", 0, 0, 0.5], ["Te", "6c", 0, 0, 0.0989], ["Te", "6c", 0, 0, 0.3027]], "relaxed_in": "r²SCAN+rVV10", "starting_structure": "a calculated one from the Alexandria database"}, "values": {"mean_charges_e": {"Ca": 1.47, "Cd": 0.77, "Te": -1.33}, "charges_of_unlike_sites_e": {"Te1": -1.47, "Te2": -1.48, "Te3": -1.12}, "mean_basin_volumes_Å3": {"Ca": 14.7, "Cd": 20.0, "Te": 46.5}}, "ground_state": {"method": "r²SCAN+rVV10", "program": "our DFT code", "energy_above_hull_meV_per_atom": 43, "magnetic_order": "none"}, "run_times": {"this_property": ["Our DFT code, r²SCAN+rVV10 single point with Bader charges (10 atoms, 169 k-points): 34 s on 4 vCPUs (Intel Xeon)."]}}